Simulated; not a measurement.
{"formula": "Pd8CuGe2", "space_group": "Immm", "property": "relaxed structure and formation energy", "method": {"name": "r²SCAN", "program": "dft", "known_error": "On alloys and other crystals with few anions or none in our tests, it missed measured formation enthalpies by 0.05 eV per atom and volumes by 1.5% on average. Its competing phases and elements may have used any of our builds. Put on one zero, their energies agreed within 0.13 meV per atom in nine of ten, but about one magnetic run in fifty ended in another state."}, "notes": ["A learned potential took the relaxation's first steps, and DFT finished it. No distortion of lower symmetry was looked for, except any that an order of spins or orbitals brings, so the crystal may be unstable against one.", "The hull is built from a list of measured and predicted phases of these elements, in the same method. Most of those were relaxed by a learned potential and then loosely by DFT, which in a few left the potential's cell as it was.", "In our tests the cohesive energies of 22 transition metals missed by 0.4 eV per atom on average, and a compound carries its elements' errors in proportion.", "The states at the Fermi level are averaged over about 0.1 eV.", "A label such as Pd1 counts that element's sites, in the structure's order.", "The formation energy is relative to fcc Pd (ferromagnetic in r²SCAN, unlike the real metal; the moments lower that metal by about 10 meV per Pd atom), fcc Cu and diamond Ge.", "Our list of phases has no other structure of this formula, so none was compared."], "values": {"formation_energy_eV_per_atom": -0.322, "energy_above_hull_meV_per_atom": 27, "cohesive_energy_eV_per_atom": 4.36, "band_gap_eV": 0.0, "states_at_fermi_level_per_eV_per_atom": 0.39, "unenhanced_sommerfeld_coefficient_mJ_per_K2_per_mol_of_atoms": 0.93, "density_g_per_cm3": 10.8, "volume_Å3_per_atom": 14.81, "magnetic_order": "none", "dimensions_of_bonding": 3, "is_polar": false, "nearest_neighbours_Å": {"Pd–Ge": 2.58, "Pd–Cu": 2.61}, "neighbours": {"Pd1": "2 Ge at 2.58 Å, 7 Pd (3 at 2.70 and 4 at 2.76 Å) and 2 Cu at 2.94 Å", "Pd2": "2 Cu at 2.61 Å, 8 Pd (2 at 2.70, 2 at 2.75 and 4 at 2.80 Å) and 2 Ge at 2.80 Å [cuboctahedron]", "Pd3": "3 Ge at 2.58 Å, 1 Cu at 2.68 Å and 8 Pd at 2.75 to 3.13 Å", "Cu": "12 Pd (4 at 2.61, 4 at 2.68 and 4 at 2.94 Å) [cuboctahedron]", "Ge": "10 Pd (8 at 2.58 and 2 at 2.80 Å)"}, "shortest_distances_of_other_pairs_Å": {"Cu–Ge": 3.58}, "lowest_mixture_of_other_formulas": [{"formula": "Pd3Ge", "space_group": "Pnma", "share_of_atoms": 0.4, "formation_energy_eV_per_atom": -0.439, "structure_is_by_analogy": true}, {"formula": "Pd5Ge", "space_group": "C2/m", "share_of_atoms": 0.382, "formation_energy_eV_per_atom": -0.31, "structure_is_from": "the Materials Project"}, {"formula": "Pd6Cu5Ge", "space_group": "Cmmm", "share_of_atoms": 0.218, "formation_energy_eV_per_atom": -0.249, "structure_is_from": "OQMD"}], "energy_above_that_mixture_meV_per_atom": 27}, "structure": {"cell": {"a": 4.04, "b": 6.983, "c": 11.554}, "sites": [["Pd", "4g", 0, 0.3065, 0], ["Pd", "4i", 0, 0, 0.1425], ["Pd", "8l", 0, 0.2238, 0.3388], ["Cu", "2b", 0, 0.5, 0.5], ["Ge", "4j", 0.5, 0, 0.31]], "relaxed_in": "r²SCAN", "before_relaxation": {"source": "a calculated one from the Alexandria database", "space_group": "Immm", "cell": {"a": 4.087, "b": 7.059, "c": 11.693}, "sites": [["Pd", "4g", 0, 0.3064, 0], ["Pd", "4i", 0, 0, 0.1423], ["Pd", "8l", 0, 0.223, 0.3387], ["Cu", "2b", 0, 0.5, 0.5], ["Ge", "4j", 0.5, 0, 0.3096]]}}, "notes_on_the_results": {"notes": ["The relaxed crystal is itself among the listed phases, one from Alexandria.", "No lower state came from starting with parallel spins."]}, "run_times": {"relaxation_and_ground_state": ["The learned potential PET-MAD, first guess at the structure, which DFT may not use (11 atoms): 16 s on 4 vCPUs (AMD EPYC).", "r²SCAN single point, 5 runs (11 atoms): from 14 s (72 k-points, spin-polarised) to 31 s (540 k-points) on 4 vCPUs (AMD EPYC), summing to 1.8 min.", "r²SCAN relaxation (11 atoms, 240 k-points, 5 steps): 14 s on 16 vCPUs (AMD EPYC).", "r²SCAN single point with band energies (11 atoms, 300 k-points, bands at 233 k-points): 19 s on 16 vCPUs (AMD EPYC).", "Together these used 17 vCPU-minutes."]}}